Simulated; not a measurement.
{"formula": "NiFe3Cr2(PO4)6", "space_group": "P1", "property": "altermagnetism and spin splitting", "method": {"name": "r²SCAN+U (U = 2.4 eV on Ni, 2.5 eV on Fe and 1 eV on Cr)", "program": "dft", "known_error": "Its classing of a given order agreed with a second analysis for all 137 antiferromagnets in our tests, so it is as sure as the calculated order and structure."}, "notes": ["These values belong to the calculated collinear order, which may well not be the real one, and another order would have others.", "The remaining notes are on the crystal's structure and ground state.", "In our tests on oxides, the gap in r²SCAN with a U missed measured ones by 0.5 eV on average, and was about as often too wide as too narrow.", "r²SCAN+U can choose the wrong magnetic order, or give one to a crystal that really has none.", "With a U, an order of the d orbitals can distort a crystal far more than it really does."], "caution": "The crystal's structure or ground state is in some doubt; see the notes after the results.", "structure": {"cell": {"a": 8.266, "b": 8.271, "c": 8.296, "alpha": 62.26, "beta": 61.85, "gamma": 62.2}, "sites": [["Ni", "1a", 0, 0, 0], ["Fe", "1a", 0.2949, 0.2883, 0.2871], ["Fe", "1a", 0.4998, 0.4954, 0.496], ["Fe", "1a", 0.8005, 0.788, 0.7826], ["Cr", "1a", 0.1471, 0.1436, 0.1387], ["Cr", "1a", 0.6493, 0.6413, 0.6407], ["P", "1a", 0.1028, 0.6962, 0.3884], ["P", "1a", 0.1954, 0.5934, 0.892], ["P", "1a", 0.3973, 0.0902, 0.6903], ["P", "1a", 0.6001, 0.8932, 0.1903], ["P", "1a", 0.698, 0.3924, 0.0875], ["P", "1a", 0.8991, 0.1924, 0.5931], ["O", "1a", 0.0446, 0.6255, 0.8164], ["O", "1a", 0.0533, 0.2074, 0.3863], ["O", "1a", 0.0823, 0.9003, 0.2373], ["O", "1a", 0.1438, 0.7488, 0.9689], ["O", "1a", 0.159, 0.5366, 0.3124], ["O", "1a", 0.2145, 0.387, 0.0444], ["O", "1a", 0.2443, 0.0757, 0.895], ["O", "1a", 0.2543, 0.6616, 0.4642], ["O", "1a", 0.3247, 0.1313, 0.5343], ["O", "1a", 0.3952, 0.0419, 0.2044], ["O", "1a", 0.4011, 0.5822, 0.736], ["O", "1a", 0.4705, 0.2487, 0.645], ["O", "1a", 0.5502, 0.3067, 0.1277], ["O", "1a", 0.5542, 0.8877, 0.703], ["O", "1a", 0.5941, 0.7369, 0.3909], ["O", "1a", 0.6398, 0.4723, 0.2444], ["O", "1a", 0.6568, 0.8174, 0.0318], ["O", "1a", 0.7084, 0.5476, 0.8857], ["O", "1a", 0.7425, 0.3971, 0.5751], ["O", "1a", 0.7505, 0.9744, 0.1571], ["O", "1a", 0.825, 0.0366, 0.6325], ["O", "1a", 0.8982, 0.7018, 0.5429], ["O", "1a", 0.9033, 0.2439, 0.0759], ["O", "1a", 0.9681, 0.1543, 0.7486]], "relaxed_in": "r²SCAN+U (U = 2.4 eV on Ni, 2.5 eV on Fe and 1 eV on Cr)", "starting_structure": "a calculated one from the Materials Project"}, "values": {"is_altermagnet": false, "largest_spin_moment_within_a_sphere_μB": 3.96}, "ground_state": {"method": "r²SCAN+U", "program": "dft", "energy_above_hull_meV_per_atom": 75, "magnetic_order": "antiferromagnetic", "kind_of_order_is_decided_in_this_method": false}, "notes_on_the_results": {"notes": ["In the calculated order, spins are opposed in all of the Cr1–Ni pairs at 2.86 Å and in all of the Cr2–Fe3 pairs at 2.93 Å. An element's sites are numbered as they come in the structure. The real crystal's pattern can be another.", "It isn't an altermagnet, since a translation takes one spin's atoms to the other's, which makes the two spins' bands the same at every k-point. None of the orders that were searched is one.", "The remaining notes are on the crystal's structure and ground state.", "The crystal's relaxation began in space group R3 with 36 atoms in the primitive cell, and didn't keep that symmetry.", "The magnetic order is undecided, since the lowest states are too close to rank with confidence.", "Against the structure on which the magnetic orders were first compared, the lowest one's relaxation shifts atoms by up to 0.16 Å."]}}